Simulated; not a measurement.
{"formula": "Cs2KGaF6", "space_group": "Fm-3m", "property": "effective masses", "method": {"name": "r²SCAN without spin–orbit coupling or phonons, as the bare bands' conductivity masses, averaged over each edge's carriers at 300 K", "program": "The DFT code and BoltzTraP2 26.3.1", "known_error": "We have no test on bands as narrow as its holes', whose masses depend strongly on the functional, and whose real carriers often hop as small polarons, while in our tests the electrons' masses of 12 semiconductors were 8% off HSE06's."}, "notes": ["The distance to the next band is the least at one k-point, among the states within 0.1 eV of the edge.", "The remaining notes are on the crystal's structure and ground state.", "The gap of a halide in r²SCAN is typically 25 to 35% too narrow, by our tests."], "structure": {"cell": {"a": 8.977}, "sites": [["Cs", "8c", 0.25, 0.25, 0.25], ["K", "4a", 0, 0, 0], ["Ga", "4b", 0.5, 0.5, 0.5], ["F", "24e", 0.2877, 0, 0]], "relaxed_in": "r²SCAN", "starting_structure": "a calculated one from the Materials Project"}, "values": {"electron_mass_mₑ": 0.49, "electron_density_of_states_mass_mₑ": 0.48, "effective_density_of_conduction_states_at_300_K_per_cm3": 8.4e+18, "conduction_bottom_at": "Γ", "distance_to_the_next_conduction_band_eV": 1.53, "hole_mass_mₑ": 23, "hole_density_of_states_mass_mₑ": 41, "effective_density_of_valence_states_at_300_K_per_cm3": 6.7e+21, "valence_top_at": "Γ", "distance_to_the_next_valence_band_eV": 0.0}, "ground_state": {"method": "r²SCAN", "program": "dft", "energy_above_hull_meV_per_atom": 0, "magnetic_order": "none"}, "notes_on_the_results": {"notes": ["Three bands meet at the valence top, to within 5 meV."]}, "run_times": {"this_property": ["r²SCAN single point with band energies, 3 runs (10 atoms, 4×4×4 k-mesh): from 5 s (bands at 20 k-points) to 9 s (bands at 84 k-points) on 4 vCPUs (AMD EPYC), summing to 20 s.", "r²SCAN single point with band energies, 2 runs (10 atoms, 4×4×4 k-mesh, bands at 320 k-points): 7 to 8 s each on 16 vCPUs (AMD EPYC).", "BoltzTraP2, band interpolation and Boltzmann transport (10 atoms, 9 bands, 107 irreducible k-points): 7 s on 4 vCPUs (AMD EPYC).", "Together these used 5.8 vCPU-minutes."]}}